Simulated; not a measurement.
{"formula": "CdRh2O4", "space_group": "Fd-3m", "property": "surface energy and band edges", "of": {"face": "(1 1 0)", "termination": "half a plane of Rh, with O at 0.22 Å beneath it as cut"}, "method": {"name": "r²SCAN on a slab", "program": "dft", "known_error": "In our r²SCAN tests on ten faces, ionisation energies were 0.8 eV too low on average and up to 1.7 (MgO and ZnO), and seven faces' affinities 0.4 eV off on average and up to 1.2; the surface energy is untested."}, "notes": ["The band edges given are the crystal's own.", "The surface stress is rough: in our test on one face of a metal, it went from 0.8 to 1.9 N/m with the mesh and the thickness.", "The cut leaves half of one plane on each side, and a face that ends in a whole plane can have very different values.", "The cut breaks 11.0 Rh–O (2.05 Å) and 7.3 Cd–O (2.18 Å) bonds per nm², for the two new faces together.", "The slab is bare and stoichiometric. A learned potential (PET-OMat) chose its cut and starting positions, from which r²SCAN relaxed it, with its middle held. A reconstruction may have been missed.", "The remaining notes are on the crystal's structure and ground state.", "The gap of an oxide of Zn, Cd, In or tetravalent Sn in r²SCAN is often half the real one."], "caution": "Some of these results are doubtful; see the notes after them.", "values": {"surface_energy_J_per_m2": 1.96, "ionisation_energy_eV": 5.29, "electron_affinity_eV": 4.04, "work_function_eV": 4.95, "gap_at_face_eV": 0.0, "tensile_surface_stress_averaged_over_directions_N_per_m": 1.9, "outer_atoms_move_out_from_slab_middle_A": {"Rh": -0.25}}, "structure": {"origin_choice": 2, "cell": {"a": 8.795}, "sites": [["Cd", "8a", 0.125, 0.125, 0.125], ["Rh", "16d", 0.5, 0.5, 0.5], ["O", "32e", 0.2679, 0.2679, 0.2679]], "relaxed_in": "r²SCAN", "starting_structure": "a measured one from the Crystallography Open Database", "slab": {"atoms": 168, "thickness_A": 18.7, "surface_cell": {"a": 8.8, "b": 12.44, "gamma": 90.0}}}, "ground_state": {"method": "r²SCAN", "program": "dft", "energy_above_hull_meV_per_atom": 0, "magnetic_order": "none"}, "notes_on_the_results": {"notes": ["The face has states of its own at the Fermi level. Moments or a larger reconstruction could open a gap and lower the energy.", "HSE06 wasn't run on this slab, and so gives no band edges, but it gives the crystal a gap of 2.75 eV.", "Another cut of this face, which the learned potential puts about as low or lower, wasn't calculated to the end or failed a check."]}, "run_times": {"this_property": ["The learned potential PET-OMat, first guess at the structure, which DFT may not use (14 atoms): 12 s on 4 vCPUs (AMD EPYC).", "The learned potential PET-OMat, screening and relaxations of candidate slabs, 3 runs (at most 128 atoms): from 2.6 min (1 face) to 7.6 min (7 faces) on 16 vCPUs (AMD EPYC), summing to 13 min.", "r²SCAN single point, 18 runs: from 14 s (56 atoms, 16 k-points, cell with vacuum) to 7.7 min (168 atoms, 35 k-points, cell with vacuum) on 16 vCPUs, summing to 35 min.", "r²SCAN single point, 8 runs: from 7 s (14 atoms, 80 k-points) to 89 s (14 atoms, 1,323 k-points) on 4 vCPUs, summing to 4.7 min.", "r²SCAN relaxation in a fixed cell, 8 runs (cell with vacuum): from 37 s (84 atoms, 4 k-points, 10 steps) to 3.0 min (168 atoms, 15 k-points, 5 steps) on 16 vCPUs (AMD EPYC), summing to 11 min.", "r²SCAN single point with band energies, 3 runs (cell with vacuum): from 4.0 min (140 atoms, 16 k-points, bands at 16 k-points) to 12 min (168 atoms, 35 k-points, bands at 14 k-points) on 16 vCPUs (Intel Xeon), summing to 23 min.", "r²SCAN single point with band energies, 2 runs (14 atoms, bands at 1 k-point): 7 s (4×4×4 k-mesh) and 8 s (5×5×5 k-mesh) on 4 vCPUs (Intel Xeon).", "HSE06 single point with band energies (14 atoms, 5×5×5 k-mesh, bands at 2 k-points): 20 s on 16 vCPUs (AMD EPYC).", "HSE06 single point, 2 runs (84 atoms, cell with vacuum): 2.2 min (4 k-points) and 11 min (8 k-points) on 16 vCPUs.", "Together these used 26 vCPU-hours.", "These runs were for 7 cuts of its faces together."]}}